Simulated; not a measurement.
{"formula": "BaBr2", "space_group": "Pnma", "property": "a U for most anions' p and metals' d shells, and the gap", "method": {"name": "ACBN0, starting from the crystal as relaxed in r²SCAN+rVV10", "program": "Octopus 16.4; Quantum ESPRESSO 7.5", "run_in": "PBEsol+U by ACBN0", "as_run": ["Octopus calculated a U, less its J, for each shell below, from its own orbitals and occupations by ACBN0, self-consistently in PBEsol, without spin or spin–orbit coupling and with no atom moved."], "by_quantity": ["band gap: PBEsol with ACBN0's U's"], "in_general": "ACBN0 gives most anions' p shells and most metals' filled or filling d shells a U, from their Hartree–Fock energy, self-consistently in PBEsol without spin–orbit coupling. Its orbitals aren't orthogonalised, which can change gaps by 1 eV. A magnet starts from its ground state's order, and its orbitals' states aren't searched. On 67 crystals, four magnetic, our tests missed measured gaps by 0.5 eV on average, and by up to 2.4. Octopus calculates the U's and the bands, and Quantum ESPRESSO checks the gap with the same U's. Our own scripts read the gaps from them."}, "notes": ["Octopus calculated a U, less its J, for each shell below, from its own orbitals and occupations by ACBN0, self-consistently in PBEsol, without spin or spin–orbit coupling and with no atom moved.", "The band edges were sought on the k-mesh, and at the ground state's own edges and nearest valleys."], "structure": {"cell": {"a": 8.232, "b": 4.932, "c": 9.921}, "sites": [["Ba", "4c", 0.2487, 0.25, 0.1199], ["Br", "4c", 0.0292, 0.25, 0.8294], ["Br", "4c", 0.1438, 0.25, 0.4312]], "relaxed_in": "r²SCAN+rVV10", "starting_structure": "a measured one from the Crystallography Open Database"}, "values": {"band_gap_by_ACBN0_in_eV": 6.02, "mean_U_of_the_most_electronegative_anion's_p_shell_by_ACBN0_in_eV": 5.6}, "notes_on_the_results": {"notes": ["Hubbard U: Br1 4p 5.68 and Br2 4p 5.46 eV. No other shell gets one. A state counts towards a U by its share on that shell, so the U is smaller, often by half, where the shell's band mixes with another.", "Band gap: those U's give 6.02 eV (Quantum ESPRESSO, which checks it, gives 6.01 eV). It is direct. In plain PBEsol, on the same structure, the gap is 4.13 eV."]}, "run_times": {"this_calculation": ["Octopus, PBEsol ACBN0 self-consistent DFT+U ground state with a second run without U (12 atoms, 16 k-points, 30×50×58 real-space grid): 10 min on 16 vCPUs (AMD EPYC)."]}}